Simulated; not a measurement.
{"formula": "OsCl4F2", "space_group": "P-1", "property": "plasma frequency and Fermi velocity", "method": {"name": "r²SCAN+rVV10", "program": "The DFT code and BoltzTraP2 26.3.1", "known_error": "In our tests on 28 metals, its plasma frequencies missed the measured ones by 13% in the median and were mostly too high, most of all in the magnets Fe and FeSn, at 1.7 and 2.6 times the measured."}, "notes": ["BoltzTraP2 interpolated the bands from 2026 irreducible k-points. The sums over the Fermi surface are at 300 K, without spin–orbit coupling. The plasma frequency is Drude's, unscreened. All electrons are taken to have one mean free path λ, which isn't calculated. Correlations that make electrons heavier are left out.", "These are the figures of the magnetic order that is given, and can change much with that order.", "The remaining notes are on the crystal's structure and ground state.", "The crystal's molecules are separate and have unpaired electrons, so the run could miss a gap that needs those to stay on their own molecules, or the molecules to distort or pair up.", "Without a U, r²SCAN+rVV10 can turn an insulating oxide or halide with moments into a metal.", "The magnetic orders were compared without spin–orbit coupling, which is strong on Os, and can change which is lowest.", "r²SCAN+rVV10 can give a metal moments that are too large, or that the real one lacks, and can choose the wrong order."], "structure": {"cell": {"a": 5.081, "b": 6.013, "c": 5.795, "alpha": 116.51, "beta": 113.32, "gamma": 92.14}, "sites": [["Os", "1a", 0, 0, 0], ["Cl", "2i", 0.1559, 0.6344, 0.8728], ["Cl", "2i", 0.4338, 0.2099, 0.4155], ["F", "2i", 0.1649, 0.0963, 0.8104]], "relaxed_in": "r²SCAN+rVV10", "starting_structure": "a calculated one from the Alexandria database"}, "values": {"plasma_frequency_eV": 1.44, "rms_fermi_velocity_1e5_m_per_s": 2.16, "resistivity_times_mean_free_path_1e-16_ohm_m2": 55.1, "lowest_plasma_frequency_eV": 0.81, "highest_plasma_frequency_eV": 1.88, "resistivity_times_mean_free_path_along_best_axis_1e-16_ohm_m2": 33.6, "resistivity_times_mean_free_path_along_worst_axis_1e-16_ohm_m2": 133, "spin_polarisation_of_current_percent": 100}, "ground_state": {"method": "r²SCAN+rVV10", "program": "dft", "energy_above_hull_meV_per_atom": 19, "magnetic_order": "ferromagnetic"}, "notes_on_the_results": {"notes": ["The plasma frequency is 1.88 eV at 11° from [1−11], 1.43 at 11° from [111] and 0.81 at 14° from [10−1], with a root mean square of 1.44.", "The resistivity times λ is 33.6 × 10⁻¹⁶ Ω m² at 15° from b, 58.3 at 16° from [111] and 133 at 15° from [10−1], with a harmonic mean of 55.1.", "The mean plasma frequency is 1.44 eV for the majority spin and 0.00 eV for the minority spin, which add in squares. In these sums the two spins have 0.34 and 0.00 states per eV and atom. With one relaxation time, the current's spin polarisation is 100%, in favour of the majority spin."]}, "run_times": {"this_property": ["r²SCAN+rVV10 single point with band energies, 6 runs (7 atoms, 720 k-points, spin-polarised): from 28 s (bands at 320 k-points) to 55 s (bands at 1,013 k-points) on 16 vCPUs (Intel Xeon), summing to 4.3 min.", "BoltzTraP2, band interpolation and Boltzmann transport, 3 runs (7 atoms, 5 bands): from 3 s (290 irreducible k-points) to 15 s (2,026 irreducible k-points) on 4 vCPUs (AMD EPYC), summing to 22 s.", "Together these used 70 vCPU-minutes."]}}